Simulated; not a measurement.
{"material": "ScPd on diamond(001)", "family": "contacts to diamond", "design": {"semiconductor": "diamond", "face": "(001)", "contact": "ScPd", "termination": null}, "name": "ScPd on diamond(001)", "semiconductor": "diamond", "semiconductor_face": "(001)", "contact": "ScPd", "contact_structure": "relaxed from COD 1523179", "contact_space_group": "Pm-3m", "spin": "none, so any magnetic order is left out", "terminating_element": null, "segregated_element": null, "method": "Periodic cells of alternating semiconductor and contact, each with two interfaces and its own orientation of the contact, which takes the strain. The learned potential PET-MAD chose each cell's endings and arrangement. Our DFT code then relaxed all but the semiconductor's middle in r²SCAN (PAW, 480 eV). A barrier joins r²SCAN's Fermi level to the bulk's HSE06 band edges through the electrostatic potential in that middle, with spin–orbit coupling in the valence edge. It and the interface energy are means of the cell's two interfaces. The interface energy is against the bulk semiconductor and the strained contact, whose strain energy is the learned potential's, at the chemical potentials given, which are in the middle of any range that is left free, and against the pure element for any added atoms. That with no reservoir has each cell at the potentials that favour it least, of those that the two crystals allow. A relaxation has settled once its forces are under 0.12 eV/Å and the next step promises under 0.03 eV, or once they are under 0.35 eV/Å and two steps have gained under 0.03 eV.", "check_against_measurements": {"summary": "This method failed its comparison with measurements on such contacts. Against published hole barriers of 38 contacts on bare or terminated diamond, it was 0.62 eV off (root mean square), and 0.31 eV too high on average. The difference between two contacts or terminations was 0.66 eV off, which ties with the 0.67 eV of predicting none. Compounds and interface energies are unchecked. That comparison came before terminated faces were made to keep their order, and a rerun of most of those cases was no better. The calculated gap is 5.30 eV, against a measured 5.47 (as quoted by Baumann and Nemanich, Journal of Applied Physics 83, 2072, 1998). So these values are this method's, and aren't known to be a real contact's.", "properties": {}}, "notes": ["every interface is clean and at 0 K; the search lets the outer 3 to 4 Å of each crystal mix, which for a reactive metal can take up most or all of the contact, as that may be only 11 Å thick", "the search is short and can miss the lowest arrangement, and the barriers have no image lowering or band bending", "the k-mesh is shifted to leave out the zone's centre, so states at a band's very edge aren't sampled; a negative barrier means that the Fermi level lies in the band, and its size is rough", "VASP supplied the band edges' small steps from the k-mesh to the true extrema, and the spin–orbit shift"], "electron_barrier_eV": 4.33, "hole_barrier_eV": 0.97, "hse06_band_gap_eV": 5.3, "interface_energy_J_per_m2": 2.78, "interface_energy_with_no_reservoir_J_per_m2": 3.47, "values_are": "means over the cells", "cells_without_a_result": 0, "barrier_standard_error_eV": 0.1, "barrier_standard_error_is": "from the 0.14 eV by which such a contact's cells usually scatter", "chemical_potentials_against_the_elements_eV": {"C": 0.0, "Sc": -0.93, "Pd": -0.93}, "cells": [{"contact_face": "(100)", "contact_strains_percent": [2.6, 2.6], "area_angstrom2": 57.1, "formula": "C189Pd20Sc27", "electron_barrier_eV": 4.36, "hole_barrier_eV": 0.93, "interface_energy_J_per_m2": 2.69, "k_mesh": [4, 4, 1], "largest_force_eV_per_angstrom": 0.337, "relaxation_settled": true, "thickest_mixed_layer_angstrom": 0.0, "contact_atoms": 47, "contact_atoms_over_3.6_angstrom_from_the_semiconductors": 33, "structure_from_the_learned_potential": {"lattice_angstrom": [[7.553, 0.0, 0.0], [0.0, 7.553, 0.0], [1.981, 1.02, 34.163]], "species": ["Sc", "Sc", "Sc", "Sc", "Sc", "Pd", "Pd", "Pd", "Pd", "Pd", "Sc", "Sc", "Sc", "Sc", "Sc", "Sc", "C", "C", "C", "C", "C", "C", "C", "C", "C", "C", "C", "C", "C", "C", "C", "C", "C", "C", "C", "C", "C", "C", "C", "C", "C", "C", "C", "C", "C", "C", "C", "C", "C", "C", "C", "C", "C", "C", "C", "C", "C", "C", "C", "C", "C", "C", "C", "C", "C", "C", "C", "C", "C", "C", "C", "C", "C", "C", "C", "C", "C", "C", "C", "C", "C", "C", "C", "C", "C", "C", "C", "C", "C", "C", "C", "C", "C", "C", "C", "C", "C", "C", "C", "C", "C", "C", "C", "C", "C", "C", "C", "C", "C", "C", "C", "C", "C", "C", "C", "C", "C", "C", "C", "C", "C", "C", "C", "C", "C", "C", "C", "C", "C", "C", "C", "C", "C", "C", "C", "C", "C", "C", "C", "C", "C", "C", "C", "C", "C", "C", "C", "C", "C", "C", "C", "C", "C", "C", "C", "C", "C", "C", "C", "C", "C", "C", "C", "C", "C", "C", "C", "C", "C", "C", "C", "C", "C", "C", "C", "C", "C", "C", "C", "C", "C", "C", "C", "C", "C", "C", "C", "C", "C", "C", "C", "C", "C", "C", "C", "C", "C", "C", "C", "C", "C", "C", "C", "C", "C", "Sc", "Sc", "Sc", "Sc", "Sc", "Sc", "Pd", "Pd", "Pd", "Pd", "Pd", "Sc", "Sc", "Sc", "Sc", "Sc", "Pd", "Pd", "Pd", "Pd", "Pd", "Sc", "Sc", "Sc", "Sc", "Sc", "Pd", "Pd", "Pd", "Pd", "Pd"], "cartesian_positions_angstrom": [[6.341, 5.031, -14.96], [3.229, 3.518, -14.678], [1.889, 6.568, -14.632], [4.819, 0.553, -14.633], [0.291, 1.964, -14.611], [7.058, 7.048, -13.418], [4.205, 5.704, -13.385], [5.595, 3.028, -13.409], [0.912, 4.372, -13.378], [2.571, 1.277, -13.235], [6.307, 1.256, -11.521], [6.313, 5.043, -11.46], [3.915, 2.954, -11.125], [1.15, 7.136, -11.113], [1.16, 2.892, -11.058], [3.901, 7.192, -11.06], [2.528, 1.262, -9.926], [0.049, 1.254, -9.875], [5.008, 1.276, -9.875], [2.528, 5.854, -9.73], [2.527, 4.231, -9.73], [5.061, 4.238, -9.676], [5.061, 5.845, -9.678], [7.548, 4.236, -9.671], [7.547, 5.847, -9.679], [6.307, 1.26, -9.046], [3.778, 1.26, -9.018], [1.279, 1.261, -9.02], [3.782, 6.192, -8.877], [1.27, 6.196, -8.88], [3.778, 3.883, -8.881], [1.275, 3.886, -8.878], [6.302, 6.191, -8.857], [6.302, 3.882, -8.866], [6.3, 2.551, -8.088], [6.298, 7.531, -8.084], [3.77, 2.548, -8.057], [3.774, 7.526, -8.053], [1.278, 2.548, -8.06], [1.275, 7.53, -8.057], [3.779, 5.037, -7.883], [1.273, 5.041, -7.886], [6.302, 5.029, -7.868], [7.56, 2.528, -7.163], [0.001, 7.548, -7.166], [5.047, 2.528, -7.169], [2.522, 7.545, -7.155], [2.523, 2.522, -7.148], [5.046, -0.009, -7.163], [2.524, 5.04, -7.038], [5.043, 5.035, -7.034], [7.562, 5.041, -7.038], [7.554, 1.26, -6.269], [2.518, 1.252, -6.261], [5.041, 1.258, -6.274], [0.0, 3.767, -6.209], [0.001, 6.314, -6.208], [2.517, 3.765, -6.211], [5.039, 3.763, -6.208], [5.042, 6.311, -6.208], [2.523, 6.312, -6.204], [1.261, 1.26, -5.357], [3.781, 1.262, -5.364], [6.296, 1.264, -5.366], [6.298, 6.312, -5.318], [6.297, 3.762, -5.33], [3.776, 3.759, -5.333], [3.784, 6.308, -5.326], [1.259, 3.76, -5.327], [1.259, 6.309, -5.33], [6.293, 2.517, -4.452], [6.296, 5.033, -4.444], [3.773, 5.033, -4.449], [6.293, 7.566, -4.451], [1.261, 2.513, -4.448], [3.776, 2.515, -4.449], [1.259, 5.037, -4.449], [1.26, 0.0, -4.45], [3.777, 0.007, -4.455], [0.0, 0.0, -3.561], [0.0, 2.518, -3.561], [0.0, 5.036, -3.561], [2.518, 0.0, -3.561], [2.518, 2.518, -3.561], [2.518, 5.036, -3.561], [5.036, 0.0, -3.561], [5.036, 2.518, -3.561], [5.036, 5.036, -3.561], [0.0, 1.259, -2.67], [0.0, 3.777, -2.67], [0.0, 6.294, -2.67], [2.518, 1.259, -2.67], [2.518, 3.777, -2.67], [2.518, 6.294, -2.67], [5.036, 1.259, -2.67], [5.036, 3.777, -2.67], [5.036, 6.294, -2.67], [1.259, 6.294, -1.78], [1.259, 1.259, -1.78], [1.259, 3.777, -1.78], [3.777, 6.294, -1.78], [3.777, 1.259, -1.78], [3.777, 3.777, -1.78], [6.294, 6.294, -1.78], [6.294, 1.259, -1.78], [6.294, 3.777, -1.78], [1.259, 7.553, -0.89], [1.259, 2.518, -0.89], [1.259, 5.036, -0.89], [3.777, 7.553, -0.89], [3.777, 2.518, -0.89], [3.777, 5.036, -0.89], [6.294, 7.553, -0.89], [6.294, 2.518, -0.89], [6.294, 5.036, -0.89], [2.518, 5.036, 0.0], [2.518, 0.0, 0.0], [2.518, 2.518, 0.0], [5.036, 5.036, 0.0], [5.036, 0.0, 0.0], [5.036, 2.518, 0.0], [7.553, 5.036, 0.0], [7.553, 0.0, 0.0], [7.553, 2.518, 0.0], [2.518, 6.294, 0.89], [2.518, 1.259, 0.89], [2.518, 3.777, 0.89], [5.036, 6.294, 0.89], [5.036, 1.259, 0.89], [5.036, 3.777, 0.89], [7.553, 6.294, 0.89], [7.553, 1.259, 0.89], [7.553, 3.777, 0.89], [3.777, 3.777, 1.78], [3.777, 6.294, 1.78], [3.777, 1.259, 1.78], [6.294, 3.777, 1.78], [6.294, 6.294, 1.78], [6.294, 1.259, 1.78], [1.259, 3.777, 1.78], [1.259, 6.294, 1.78], [1.259, 1.259, 1.78], [3.777, 5.036, 2.67], [3.777, 7.553, 2.67], [3.777, 2.518, 2.67], [6.294, 5.036, 2.67], [6.294, 7.553, 2.67], [6.294, 2.518, 2.67], [1.259, 5.036, 2.67], [1.259, 7.553, 2.67], [1.259, 2.518, 2.67], [5.036, 2.518, 3.561], [5.036, 5.036, 3.561], [5.036, 0.0, 3.561], [7.553, 2.518, 3.561], [7.553, 5.036, 3.561], [7.553, 0.0, 3.561], [2.518, 2.518, 3.561], [2.518, 5.036, 3.561], [2.518, 0.0, 3.561], [5.041, 1.259, 4.44], [2.522, 1.266, 4.442], [2.51, 3.775, 4.441], [5.033, 3.776, 4.435], [5.051, 6.298, 4.44], [2.518, 6.29, 4.435], [7.55, 3.774, 4.465], [7.558, 1.258, 4.48], [7.553, 6.293, 4.473], [3.782, 6.293, 5.269], [3.783, 1.254, 5.285], [3.774, 3.779, 5.283], [1.258, 3.774, 5.366], [6.284, 3.782, 5.366], [6.288, 1.258, 5.382], [1.267, 6.297, 5.38], [1.272, 1.267, 5.387], [6.295, 6.296, 5.381], [3.781, -0.006, 6.097], [3.78, 5.037, 6.116], [3.78, 2.522, 6.119], [1.29, 5.026, 6.27], [6.272, 2.525, 6.273], [1.283, 2.533, 6.28], [6.27, 5.033, 6.275], [6.267, -0.004, 6.302], [1.287, 0.004, 6.302], [2.621, 0.005, 7.079], [4.935, 0.007, 7.084], [2.62, 5.028, 7.103], [4.94, 2.53, 7.101], [2.618, 2.535, 7.105], [4.938, 5.03, 7.107], [7.554, 2.535, 7.239], [7.555, 5.037, 7.234], [7.551, 0.002, 7.255], [2.97, 6.313, 7.896], [4.586, 1.252, 7.898], [4.585, 6.314, 7.9], [2.971, 1.251, 7.898], [2.964, 3.783, 7.963], [4.588, 3.778, 7.954], [0.009, 1.299, 8.085], [7.541, 6.264, 8.089], [7.553, 3.784, 8.141], [1.63, 5.149, 9.28], [5.925, 2.408, 9.291], [1.677, 2.404, 9.336], [5.877, 5.162, 9.341], [3.77, 0.006, 9.681], [0.008, 0.006, 9.731], [7.566, 3.787, 11.474], [4.433, 2.158, 11.612], [5.78, 6.847, 11.628], [3.11, 5.425, 11.61], [1.748, 0.77, 11.644], [6.833, 1.526, 12.852], [0.704, 6.062, 12.81], [2.25, 3.126, 12.917], [5.311, 4.469, 12.899], [3.764, 0.019, 13.172], [1.477, 0.82, 14.642], [6.054, 6.804, 14.627], [3.043, 5.259, 14.656], [7.548, 3.774, 14.61], [4.529, 2.322, 14.674], [6.779, 1.519, 16.19], [3.756, 0.022, 16.305], [0.771, 6.064, 16.059], [5.309, 4.562, 16.195], [2.262, 3.042, 16.226], [1.494, 0.811, 17.75], [6.026, 6.828, 17.731], [3.063, 5.274, 17.741], [7.538, 3.76, 17.746], [4.538, 2.298, 17.796]]}, "structure_relaxed_in_r2scan": {"lattice_angstrom": [[7.553, 0.0, 0.0], [0.0, 7.553, 0.0], [1.998, 1.017, 34.085]], "species": ["Sc", "Sc", "Sc", "Sc", "Sc", "Pd", "Pd", "Pd", "Pd", "Pd", "Sc", "Sc", "Sc", "Sc", "Sc", "Sc", "C", "C", "C", "C", "C", "C", "C", "C", "C", "C", "C", "C", "C", "C", "C", "C", "C", "C", "C", "C", "C", "C", "C", "C", "C", "C", "C", "C", "C", "C", "C", "C", "C", "C", "C", "C", "C", "C", "C", "C", "C", "C", "C", "C", "C", "C", "C", "C", "C", "C", "C", "C", "C", "C", "C", "C", "C", "C", "C", "C", "C", "C", "C", "C", "C", "C", "C", "C", "C", "C", "C", "C", "C", "C", "C", "C", "C", "C", "C", "C", "C", "C", "C", "C", "C", "C", "C", "C", "C", "C", "C", "C", "C", "C", "C", "C", "C", "C", "C", "C", "C", "C", "C", "C", "C", "C", "C", "C", "C", "C", "C", "C", "C", "C", "C", "C", "C", "C", "C", "C", "C", "C", "C", "C", "C", "C", "C", "C", "C", "C", "C", "C", "C", "C", "C", "C", "C", "C", "C", "C", "C", "C", "C", "C", "C", "C", "C", "C", "C", "C", "C", "C", "C", "C", "C", "C", "C", "C", "C", "C", "C", "C", "C", "C", "C", "C", "C", "C", "C", "C", "C", "C", "C", "C", "C", "C", "C", "C", "C", "C", "C", "C", "C", "C", "C", "C", "C", "C", "C", "Sc", "Sc", "Sc", "Sc", "Sc", "Sc", "Pd", "Pd", "Pd", "Pd", "Pd", "Sc", "Sc", "Sc", "Sc", "Sc", "Pd", "Pd", "Pd", "Pd", "Pd", "Sc", "Sc", "Sc", "Sc", "Sc", "Pd", "Pd", "Pd", "Pd", "Pd"], "cartesian_positions_angstrom": [[6.326, 5.034, -14.894], [3.229, 3.52, -14.677], [1.859, 6.567, -14.645], [4.808, 0.542, -14.653], [0.266, 1.979, -14.637], [7.054, 7.076, -13.422], [4.157, 5.719, -13.39], [5.569, 2.998, -13.419], [0.938, 4.354, -13.379], [2.546, 1.277, -13.259], [6.294, 1.254, -11.503], [6.299, 5.036, -11.426], [3.898, 2.968, -11.098], [1.142, 7.106, -11.09], [1.155, 2.9, -11.042], [3.883, 7.165, -11.044], [2.519, 1.257, -9.924], [0.046, 1.249, -9.885], [4.989, 1.266, -9.887], [2.52, 5.848, -9.72], [2.52, 4.218, -9.721], [5.058, 4.224, -9.685], [5.058, 5.848, -9.686], [7.534, 4.22, -9.686], [7.535, 5.844, -9.683], [6.294, 1.258, -9.041], [3.759, 1.256, -9.006], [1.278, 1.26, -9.005], [3.777, 6.192, -8.867], [1.262, 6.19, -8.867], [3.778, 3.877, -8.87], [1.262, 3.878, -8.868], [6.296, 6.197, -8.859], [6.295, 3.872, -8.858], [6.299, 2.534, -8.085], [6.298, 7.534, -8.087], [3.772, 2.537, -8.069], [3.773, 7.534, -8.064], [1.27, 2.537, -8.065], [1.268, 7.532, -8.067], [3.772, 5.034, -7.888], [1.259, 5.033, -7.885], [6.29, 5.035, -7.876], [7.56, 2.525, -7.171], [0.005, 7.547, -7.17], [5.035, 2.524, -7.173], [2.52, 7.546, -7.158], [2.523, 2.526, -7.158], [5.038, -0.007, -7.171], [2.517, 5.035, -7.042], [5.031, 5.035, -7.04], [7.55, 5.033, -7.04], [7.549, 1.26, -6.276], [2.517, 1.26, -6.263], [5.038, 1.259, -6.277], [0.002, 3.759, -6.211], [-0.002, 6.309, -6.213], [2.516, 3.762, -6.208], [5.031, 3.76, -6.212], [5.031, 6.31, -6.211], [2.518, 6.309, -6.209], [1.253, 1.255, -5.365], [3.781, 1.258, -5.366], [6.293, 1.255, -5.366], [6.292, 6.308, -5.332], [6.293, 3.759, -5.332], [3.774, 3.761, -5.326], [3.774, 6.311, -5.326], [1.258, 3.762, -5.325], [1.258, 6.31, -5.331], [6.295, 2.509, -4.453], [6.294, 5.034, -4.45], [3.778, 5.036, -4.446], [6.295, 7.556, -4.452], [1.259, 2.508, -4.453], [3.777, 2.509, -4.452], [1.258, 5.038, -4.446], [1.258, 0.004, -4.451], [3.776, 0.008, -4.45], [0.0, 0.0, -3.561], [0.0, 2.518, -3.561], [0.0, 5.036, -3.561], [2.518, 0.0, -3.561], [2.518, 2.518, -3.561], [2.518, 5.036, -3.561], [5.036, 0.0, -3.561], [5.036, 2.518, -3.561], [5.036, 5.036, -3.561], [0.0, 1.259, -2.67], [0.0, 3.777, -2.67], [0.0, 6.294, -2.67], [2.518, 1.259, -2.67], [2.518, 3.777, -2.67], [2.518, 6.294, -2.67], [5.036, 1.259, -2.67], [5.036, 3.777, -2.67], [5.036, 6.294, -2.67], [1.259, 6.294, -1.78], [1.259, 1.259, -1.78], [1.259, 3.777, -1.78], [3.777, 6.294, -1.78], [3.777, 1.259, -1.78], [3.777, 3.777, -1.78], [6.294, 6.294, -1.78], [6.294, 1.259, -1.78], [6.294, 3.777, -1.78], [1.259, 7.553, -0.89], [1.259, 2.518, -0.89], [1.259, 5.036, -0.89], [3.777, 7.553, -0.89], [3.777, 2.518, -0.89], [3.777, 5.036, -0.89], [6.294, 7.553, -0.89], [6.294, 2.518, -0.89], [6.294, 5.036, -0.89], [2.518, 5.036, 0.0], [2.518, 0.0, 0.0], [2.518, 2.518, 0.0], [5.036, 5.036, 0.0], [5.036, 0.0, 0.0], [5.036, 2.518, 0.0], [7.553, 5.036, 0.0], [7.553, 0.0, 0.0], [7.553, 2.518, 0.0], [2.518, 6.294, 0.89], [2.518, 1.259, 0.89], [2.518, 3.777, 0.89], [5.036, 6.294, 0.89], [5.036, 1.259, 0.89], [5.036, 3.777, 0.89], [7.553, 6.294, 0.89], [7.553, 1.259, 0.89], [7.553, 3.777, 0.89], [3.777, 3.777, 1.78], [3.777, 6.294, 1.78], [3.777, 1.259, 1.78], [6.294, 3.777, 1.78], [6.294, 6.294, 1.78], [6.294, 1.259, 1.78], [1.259, 3.777, 1.78], [1.259, 6.294, 1.78], [1.259, 1.259, 1.78], [3.777, 5.036, 2.67], [3.777, 7.553, 2.67], [3.777, 2.518, 2.67], [6.294, 5.036, 2.67], [6.294, 7.553, 2.67], [6.294, 2.518, 2.67], [1.259, 5.036, 2.67], [1.259, 7.553, 2.67], [1.259, 2.518, 2.67], [5.036, 2.518, 3.561], [5.036, 5.036, 3.561], [5.036, 0.0, 3.561], [7.553, 2.518, 3.561], [7.553, 5.036, 3.561], [7.553, 0.0, 3.561], [2.518, 2.518, 3.561], [2.518, 5.036, 3.561], [2.518, 0.0, 3.561], [5.044, 1.26, 4.44], [2.509, 1.259, 4.439], [2.508, 3.777, 4.433], [5.042, 3.777, 4.435], [5.047, 6.293, 4.438], [2.505, 6.294, 4.439], [7.551, 3.777, 4.476], [7.554, 1.259, 4.479], [7.553, 6.294, 4.48], [3.777, 6.302, 5.268], [3.776, 1.271, 5.275], [3.774, 3.79, 5.272], [1.267, 3.776, 5.376], [6.283, 3.78, 5.375], [6.29, 1.256, 5.384], [1.261, 6.298, 5.385], [1.264, 1.259, 5.385], [6.29, 6.291, 5.386], [3.777, 0.008, 6.104], [3.772, 5.045, 6.117], [3.776, 2.535, 6.116], [1.274, 5.034, 6.279], [6.273, 2.523, 6.278], [1.277, 2.522, 6.284], [6.274, 5.029, 6.288], [6.279, -0.002, 6.306], [1.28, 0.001, 6.308], [2.617, 0.003, 7.087], [4.941, 0.002, 7.084], [2.614, 5.036, 7.092], [4.934, 2.52, 7.092], [2.617, 2.52, 7.094], [4.932, 5.037, 7.093], [7.548, 2.535, 7.22], [7.555, 5.021, 7.222], [7.555, 0.001, 7.258], [2.96, 6.314, 7.913], [4.592, 1.241, 7.913], [4.588, 6.317, 7.91], [2.963, 1.242, 7.912], [2.959, 3.779, 7.946], [4.592, 3.778, 7.946], [0.007, 1.306, 8.104], [7.544, 6.25, 8.105], [7.55, 3.778, 8.137], [1.639, 5.141, 9.267], [5.914, 2.416, 9.268], [1.7, 2.401, 9.314], [5.849, 5.155, 9.316], [3.774, 0.003, 9.65], [-0.002, 0.002, 9.72], [7.558, 3.764, 11.502], [4.448, 2.179, 11.606], [5.812, 6.808, 11.641], [3.107, 5.389, 11.606], [1.724, 0.768, 11.645], [6.822, 1.504, 12.875], [0.723, 6.055, 12.84], [2.251, 3.104, 12.91], [5.311, 4.463, 12.9], [3.766, 0.011, 13.108], [1.493, 0.808, 14.628], [6.047, 6.789, 14.617], [3.04, 5.269, 14.631], [7.557, 3.774, 14.589], [4.534, 2.3, 14.641], [6.79, 1.521, 16.154], [3.77, 0.02, 16.23], [0.766, 6.057, 16.06], [5.307, 4.545, 16.155], [2.263, 3.036, 16.175], [1.51, 0.788, 17.682], [6.038, 6.822, 17.67], [3.058, 5.28, 17.683], [7.541, 3.774, 17.681], [4.531, 2.286, 17.735]]}}, {"contact_face": "(100)", "contact_strains_percent": [-3.3, -3.3], "area_angstrom2": 50.7, "formula": "C152Pd20Sc23", "electron_barrier_eV": 4.3, "hole_barrier_eV": 1.0, "interface_energy_J_per_m2": 2.88, "k_mesh": [4, 4, 1], "largest_force_eV_per_angstrom": 0.269, "relaxation_settled": true, "thickest_mixed_layer_angstrom": 0.0, "contact_atoms": 43, "contact_atoms_over_3.6_angstrom_from_the_semiconductors": 35, "structure_from_the_learned_potential": {"lattice_angstrom": [[5.035, 5.035, 0.0], [-5.035, 5.035, 0.0], [0.342, -1.717, 33.126]], "species": ["Pd", "Pd", "Pd", "Pd", "Pd", "Sc", "Sc", "Sc", "Sc", "C", "C", "C", "C", "C", "C", "C", "C", "C", "C", "C", "C", "C", "C", "C", "C", "C", "C", "C", "C", "C", "C", "C", "C", "C", "C", "C", "C", "C", "C", "C", "C", "C", "C", "C", "C", "C", "C", "C", "C", "C", "C", "C", "C", "C", "C", "C", "C", "C", "C", "C", "C", "C", "C", "C", "C", "C", "C", "C", "C", "C", "C", "C", "C", "C", "C", "C", "C", "C", "C", "C", "C", "C", "C", "C", "C", "C", "C", "C", "C", "C", "C", "C", "C", "C", "C", "C", "C", "C", "C", "C", "C", "C", "C", "C", "C", "C", "C", "C", "C", "C", "C", "C", "C", "C", "C", "C", "C", "C", "C", "C", "C", "C", "C", "C", "C", "C", "C", "C", "C", "C", "C", "C", "C", "C", "C", "C", "C", "C", "C", "C", "C", "C", "C", "C", "C", "C", "C", "C", "C", "C", "C", "C", "C", "C", "C", "C", "C", "C", "C", "C", "C", "Sc", "Sc", "Sc", "Sc", "Pd", "Pd", "Pd", "Pd", "Pd", "Sc", "Sc", "Sc", "Sc", "Sc", "Pd", "Pd", "Pd", "Pd", "Pd", "Sc", "Sc", "Sc", "Sc", "Sc", "Pd", "Pd", "Pd", "Pd", "Pd", "Sc", "Sc", "Sc", "Sc", "Sc"], "cartesian_positions_angstrom": [[-0.667, 4.92, -11.678], [0.428, 7.527, -11.643], [-1.488, 1.598, -11.577], [-3.668, 5.906, -11.576], [2.492, 3.719, -11.48], [-0.038, 9.175, -9.658], [0.044, 3.408, -9.657], [-2.291, 6.29, -9.25], [2.308, 6.288, -9.212], [1.256, 7.982, -7.98], [-1.251, 7.972, -7.981], [-1.25, 4.601, -7.98], [1.249, 4.601, -7.974], [-1.274, 2.903, -7.962], [-3.759, 4.647, -7.966], [3.753, 4.638, -7.952], [1.277, 2.89, -7.949], [-2.511, 4.935, -7.146], [-2.522, 2.618, -7.137], [2.513, 4.926, -7.136], [-0.004, 4.928, -7.138], [0.002, 7.658, -7.146], [2.525, 2.609, -7.138], [-0.003, 9.991, -7.14], [-0.002, 2.589, -7.121], [-2.51, 6.289, -6.306], [-0.004, 6.294, -6.334], [-0.002, 1.245, -6.306], [2.51, 6.288, -6.316], [-0.001, 3.77, -6.141], [2.52, 3.769, -6.132], [0.001, 8.82, -6.149], [-2.515, 3.78, -6.137], [-1.254, 6.29, -5.392], [-1.267, 1.253, -5.391], [-3.776, 6.286, -5.384], [1.252, 6.292, -5.399], [1.256, 3.776, -5.289], [-1.255, 3.782, -5.295], [1.256, 8.815, -5.299], [3.785, 3.774, -5.293], [1.263, 7.543, -4.462], [-1.263, 2.509, -4.456], [-3.776, 5.037, -4.444], [1.253, 5.049, -4.445], [-1.26, 7.54, -4.448], [-1.254, 5.047, -4.444], [1.262, 2.506, -4.45], [3.776, 5.041, -4.446], [0.0, 0.0, -3.561], [0.0, 2.518, -3.561], [-2.518, 2.518, -3.561], [-2.518, 5.036, -3.561], [2.518, 2.518, -3.561], [2.518, 5.036, -3.561], [0.0, 5.036, -3.561], [0.0, 7.553, -3.561], [0.0, 1.259, -2.67], [0.0, 3.777, -2.67], [-2.518, 3.777, -2.67], [-2.518, 6.294, -2.67], [2.518, 3.777, -2.67], [2.518, 6.294, -2.67], [0.0, 6.294, -2.67], [0.0, 8.812, -2.67], [-3.777, 3.777, -1.78], [1.259, 1.259, -1.78], [-1.259, 1.259, -1.78], [-1.259, 3.777, -1.78], [-1.259, 6.294, -1.78], [3.777, 3.777, -1.78], [1.259, 3.777, -1.78], [1.259, 6.294, -1.78], [-3.777, 5.036, -0.89], [1.259, 2.518, -0.89], [-1.259, 2.518, -0.89], [-1.259, 5.036, -0.89], [-1.259, 7.553, -0.89], [3.777, 5.036, -0.89], [1.259, 5.036, -0.89], [1.259, 7.553, -0.89], [-2.518, 2.518, 0.0], [-2.518, 5.036, 0.0], [0.0, 0.0, 0.0], [0.0, 2.518, 0.0], [0.0, 5.036, 0.0], [0.0, 7.553, 0.0], [2.518, 2.518, 0.0], [2.518, 5.036, 0.0], [-2.518, 3.777, 0.89], [-2.518, 6.294, 0.89], [0.0, 1.259, 0.89], [0.0, 3.777, 0.89], [0.0, 6.294, 0.89], [0.0, 8.812, 0.89], [2.518, 3.777, 0.89], [2.518, 6.294, 0.89], [-1.259, 1.259, 1.78], [-1.259, 3.777, 1.78], [-3.777, 3.777, 1.78], [1.259, 1.259, 1.78], [1.259, 3.777, 1.78], [1.259, 6.294, 1.78], [-1.259, 6.294, 1.78], [3.777, 3.777, 1.78], [-1.259, 2.518, 2.67], [-1.259, 5.036, 2.67], [-3.777, 5.036, 2.67], [1.259, 2.518, 2.67], [1.259, 5.036, 2.67], [1.259, 7.553, 2.67], [-1.259, 7.553, 2.67], [3.777, 5.036, 2.67], [0.0, 0.0, 3.561], [0.0, 2.518, 3.561], [-2.518, 2.518, 3.561], [-2.518, 5.036, 3.561], [2.518, 2.518, 3.561], [2.518, 5.036, 3.561], [0.0, 5.036, 3.561], [0.0, 7.553, 3.561], [0.003, 8.814, 4.446], [0.009, 6.296, 4.449], [-2.527, 3.772, 4.452], [-2.527, 6.293, 4.444], [2.509, 6.29, 4.452], [0.002, 1.261, 4.449], [2.502, 3.774, 4.452], [-0.003, 3.781, 4.449], [-1.26, 6.296, 5.29], [-1.264, 3.779, 5.303], [-1.263, 1.261, 5.3], [-1.264, 8.806, 5.29], [1.257, 8.816, 5.394], [1.256, 6.291, 5.395], [1.26, 1.261, 5.391], [1.246, 3.782, 5.394], [3.772, 5.033, 6.134], [-1.268, 5.045, 6.142], [-1.267, 2.519, 6.148], [-1.265, 7.549, 6.142], [1.251, 7.554, 6.323], [1.252, 5.033, 6.316], [-3.777, 5.045, 6.312], [1.251, 2.518, 6.328], [-2.444, 2.522, 7.137], [-0.094, 7.553, 7.132], [4.935, 5.048, 7.136], [2.61, 5.031, 7.137], [-0.107, 5.04, 7.143], [-2.426, 5.04, 7.149], [-0.11, 2.526, 7.155], [-2.419, 7.557, 7.149], [2.899, 6.273, 7.95], [-0.392, 8.838, 7.952], [-2.137, 3.796, 7.971], [-0.4, 6.282, 7.967], [-0.428, 1.268, 7.985], [-2.1, 6.304, 7.983], [2.936, 3.772, 7.985], [-0.44, 3.779, 7.985], [-3.782, 5.269, 9.246], [1.258, 4.812, 9.238], [-1.648, 2.475, 9.664], [-0.874, 7.6, 9.663], [3.796, 5.04, 11.489], [-3.411, 3.943, 11.581], [0.91, 6.134, 11.579], [-2.464, 7.005, 11.671], [-0.043, 3.05, 11.661], [1.821, 4.093, 13.165], [0.719, 0.938, 13.179], [-0.304, 8.024, 13.144], [-1.245, 5.032, 13.012], [2.839, 7.08, 13.15], [3.781, 5.037, 14.95], [-2.281, 7.029, 14.882], [-3.258, 4.006, 14.861], [0.763, 6.058, 14.857], [-0.224, 3.038, 14.881], [1.77, 4.028, 16.571], [0.758, 1.0, 16.58], [-0.233, 8.046, 16.566], [-1.252, 5.03, 16.506], [2.778, 7.052, 16.604], [3.8, 5.036, 18.282], [-2.252, 7.048, 18.187], [-3.282, 4.018, 18.267], [0.781, 6.014, 18.252], [-0.266, 3.04, 18.253], [1.842, 3.965, 19.984], [0.741, 1.066, 19.989], [-0.202, 7.999, 19.997], [-1.312, 5.075, 19.922], [2.757, 7.031, 20.102]]}, "structure_relaxed_in_r2scan": {"lattice_angstrom": [[5.035, 5.035, 0.0], [-5.035, 5.035, 0.0], [0.302, -1.739, 33.106]], "species": ["Pd", "Pd", "Pd", "Pd", "Pd", "Sc", "Sc", "Sc", "Sc", "C", "C", "C", "C", "C", "C", "C", "C", "C", "C", "C", "C", "C", "C", "C", "C", "C", "C", "C", "C", "C", "C", "C", "C", "C", "C", "C", "C", "C", "C", "C", "C", "C", "C", "C", "C", "C", "C", "C", "C", "C", "C", "C", "C", "C", "C", "C", "C", "C", "C", "C", "C", "C", "C", "C", "C", "C", "C", "C", "C", "C", "C", "C", "C", "C", "C", "C", "C", "C", "C", "C", "C", "C", "C", "C", "C", "C", "C", "C", "C", "C", "C", "C", "C", "C", "C", "C", "C", "C", "C", "C", "C", "C", "C", "C", "C", "C", "C", "C", "C", "C", "C", "C", "C", "C", "C", "C", "C", "C", "C", "C", "C", "C", "C", "C", "C", "C", "C", "C", "C", "C", "C", "C", "C", "C", "C", "C", "C", "C", "C", "C", "C", "C", "C", "C", "C", "C", "C", "C", "C", "C", "C", "C", "C", "C", "C", "C", "C", "C", "C", "C", "C", "Sc", "Sc", "Sc", "Sc", "Pd", "Pd", "Pd", "Pd", "Pd", "Sc", "Sc", "Sc", "Sc", "Sc", "Pd", "Pd", "Pd", "Pd", "Pd", "Sc", "Sc", "Sc", "Sc", "Sc", "Pd", "Pd", "Pd", "Pd", "Pd", "Sc", "Sc", "Sc", "Sc", "Sc"], "cartesian_positions_angstrom": [[-0.648, 4.967, -11.712], [0.5, 7.563, -11.708], [-1.468, 1.616, -11.596], [-3.638, 5.898, -11.586], [2.506, 3.732, -11.466], [-0.026, 9.052, -9.629], [0.027, 3.54, -9.631], [-2.386, 6.283, -9.218], [2.389, 6.306, -9.209], [1.254, 7.969, -7.985], [-1.257, 7.966, -7.987], [-1.254, 4.623, -7.989], [1.258, 4.623, -7.987], [-1.272, 2.909, -7.969], [-3.761, 4.647, -7.969], [3.757, 4.653, -7.963], [1.28, 2.902, -7.964], [-2.512, 4.937, -7.133], [-2.52, 2.617, -7.132], [2.513, 4.943, -7.13], [0.001, 4.947, -7.151], [-0.002, 7.643, -7.148], [2.525, 2.613, -7.129], [-0.001, 9.993, -7.134], [0.003, 2.601, -7.134], [-2.51, 6.291, -6.304], [-0.002, 6.294, -6.325], [0.001, 1.262, -6.324], [2.512, 6.296, -6.303], [0.003, 3.782, -6.153], [2.517, 3.779, -6.139], [-0.005, 8.812, -6.153], [-2.518, 3.778, -6.137], [-1.254, 6.291, -5.389], [-1.254, 1.26, -5.393], [-3.78, 6.293, -5.393], [1.254, 6.294, -5.392], [1.259, 3.774, -5.294], [-1.256, 3.775, -5.297], [1.254, 8.816, -5.296], [3.775, 3.78, -5.293], [1.256, 7.546, -4.452], [-1.258, 2.508, -4.45], [-3.776, 5.046, -4.449], [1.257, 5.044, -4.45], [-1.257, 7.545, -4.452], [-1.258, 5.04, -4.449], [1.259, 2.506, -4.45], [3.776, 5.048, -4.449], [0.0, 0.0, -3.561], [0.0, 2.518, -3.561], [-2.518, 2.518, -3.561], [-2.518, 5.036, -3.561], [2.518, 2.518, -3.561], [2.518, 5.036, -3.561], [0.0, 5.036, -3.561], [0.0, 7.553, -3.561], [0.0, 1.259, -2.67], [0.0, 3.777, -2.67], [-2.518, 3.777, -2.67], [-2.518, 6.294, -2.67], [2.518, 3.777, -2.67], [2.518, 6.294, -2.67], [0.0, 6.294, -2.67], [0.0, 8.812, -2.67], [-3.777, 3.777, -1.78], [1.259, 1.259, -1.78], [-1.259, 1.259, -1.78], [-1.259, 3.777, -1.78], [-1.259, 6.294, -1.78], [3.777, 3.777, -1.78], [1.259, 3.777, -1.78], [1.259, 6.294, -1.78], [-3.777, 5.036, -0.89], [1.259, 2.518, -0.89], [-1.259, 2.518, -0.89], [-1.259, 5.036, -0.89], [-1.259, 7.553, -0.89], [3.777, 5.036, -0.89], [1.259, 5.036, -0.89], [1.259, 7.553, -0.89], [-2.518, 2.518, 0.0], [-2.518, 5.036, 0.0], [0.0, 0.0, 0.0], [0.0, 2.518, 0.0], [0.0, 5.036, 0.0], [0.0, 7.553, 0.0], [2.518, 2.518, 0.0], [2.518, 5.036, 0.0], [-2.518, 3.777, 0.89], [-2.518, 6.294, 0.89], [0.0, 1.259, 0.89], [0.0, 3.777, 0.89], [0.0, 6.294, 0.89], [0.0, 8.812, 0.89], [2.518, 3.777, 0.89], [2.518, 6.294, 0.89], [-1.259, 1.259, 1.78], [-1.259, 3.777, 1.78], [-3.777, 3.777, 1.78], [1.259, 1.259, 1.78], [1.259, 3.777, 1.78], [1.259, 6.294, 1.78], [-1.259, 6.294, 1.78], [3.777, 3.777, 1.78], [-1.259, 2.518, 2.67], [-1.259, 5.036, 2.67], [-3.777, 5.036, 2.67], [1.259, 2.518, 2.67], [1.259, 5.036, 2.67], [1.259, 7.553, 2.67], [-1.259, 7.553, 2.67], [3.777, 5.036, 2.67], [0.0, 0.0, 3.561], [0.0, 2.518, 3.561], [-2.518, 2.518, 3.561], [-2.518, 5.036, 3.561], [2.518, 2.518, 3.561], [2.518, 5.036, 3.561], [0.0, 5.036, 3.561], [0.0, 7.553, 3.561], [0.008, 8.812, 4.449], [0.011, 6.294, 4.449], [-2.527, 3.777, 4.451], [-2.526, 6.295, 4.453], [2.509, 6.294, 4.451], [0.015, 1.26, 4.45], [2.512, 3.775, 4.45], [0.014, 3.775, 4.452], [-1.255, 6.3, 5.296], [-1.258, 3.772, 5.292], [-1.256, 1.258, 5.291], [-1.257, 8.814, 5.296], [1.258, 8.802, 5.39], [1.258, 6.291, 5.392], [1.261, 1.257, 5.397], [1.264, 3.769, 5.395], [3.778, 5.037, 6.14], [-1.258, 5.035, 6.134], [-1.258, 2.514, 6.15], [-1.26, 7.557, 6.156], [1.263, 7.547, 6.322], [1.257, 5.026, 6.307], [-3.771, 5.032, 6.306], [1.258, 2.513, 6.327], [-2.435, 2.511, 7.135], [-0.076, 7.55, 7.133], [4.944, 5.036, 7.13], [2.613, 5.026, 7.131], [-0.1, 5.026, 7.132], [-2.415, 5.038, 7.133], [-0.092, 2.513, 7.148], [-2.428, 7.55, 7.15], [2.901, 6.27, 7.965], [-0.38, 8.826, 7.963], [-2.127, 3.787, 7.969], [-0.389, 6.276, 7.969], [-0.412, 1.256, 7.986], [-2.103, 6.296, 7.989], [2.933, 3.77, 7.986], [-0.414, 3.768, 7.987], [-3.764, 5.162, 9.214], [1.249, 4.898, 9.212], [-1.489, 2.488, 9.63], [-1.023, 7.576, 9.631], [3.789, 5.03, 11.467], [-3.392, 3.943, 11.591], [0.882, 6.113, 11.591], [-2.478, 6.966, 11.712], [-0.038, 3.093, 11.706], [1.833, 4.092, 13.196], [0.691, 0.928, 13.204], [-0.306, 8.027, 13.129], [-1.256, 5.028, 13.1], [2.832, 7.065, 13.136], [3.778, 5.02, 14.979], [-2.291, 7.025, 14.885], [-3.26, 3.992, 14.866], [0.759, 6.071, 14.86], [-0.224, 3.031, 14.885], [1.761, 4.027, 16.557], [0.754, 0.996, 16.572], [-0.241, 8.04, 16.553], [-1.259, 5.022, 16.516], [2.775, 7.048, 16.566], [3.81, 5.032, 18.254], [-2.263, 7.044, 18.129], [-3.309, 4.01, 18.237], [0.783, 6.008, 18.216], [-0.273, 3.041, 18.222], [1.837, 3.954, 19.923], [0.739, 1.065, 19.978], [-0.22, 7.994, 19.978], [-1.328, 5.088, 19.874], [2.763, 7.037, 20.012]]}}], "notes_on_the_results": {"notes": ["the search could add or remove atoms at the chemical potentials given, as if from a reservoir, and the interface energy includes what that gained; had the two crystals been their only source, with pure elements left over, the same cells would give 3.47 J/m², or less if those elements reacted in turn"]}, "run_times": ["structure search with the learned potential PET-MAD, 2 runs (195 to 236 atoms): 1,361 to 1,733 s each on 16 vCPUs (AMD EPYC).", "r²SCAN relaxation in our DFT code, 2 runs (195 to 236 atoms): 323 to 498 s each on 16 vCPUs (AMD EPYC).", "r²SCAN single point in our DFT code (236 atoms): 1,269 s on 16 vCPUs (AMD EPYC).", "r²SCAN single point in our DFT code (195 atoms): 122 s on 16 vCPUs (AMD EPYC)."]}